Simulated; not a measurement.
{"material": "amorphous Si₆₂B₃₈ oxide", "family": "silicate glasses and oxynitrides", "design": {"base": "Si", "second": "B", "second_percent": 38, "third": null, "third_percent": 0, "fourth": null, "fourth_percent": 0, "nitrogen": 0}, "nominal_atomic_percent": {"B": 13.52, "O": 64.41, "Si": 22.06}, "method": "One cell of this glass, which learned potentials quenched from the melt and DFT then relaxed. One cell's values scatter about the glass's. Springs kept the hot anions from pairing. So fast a quench leaves more disorder than a real glass has, and the composition may really crystallise or unmix. VASP then calculated the cells in r²SCAN+rVV10 at one k-point, without spin. A cell counts as relaxed if no force is over 0.15 eV/Å. A learned potential proposes how the ions follow a strain or a field, and directions in which it slides are pinned. That can leave one cell's modulus a fifth too high. The moduli are Voigt's averages, an upper bound. Neighbours are counted within 1.32 times the cation's usual distance to its three nearest anions, and their means are over the cations. The mean bond length averages each kind of bond's median. The formation energy is from the elements' crystals and molecules, whose runs had their own cutoff and k-meshes, with no correction. The electrons' responses are plain r²SCAN's. The spectrum is of independent electrons on a finer mesh, with the empty bands raised by HSE06's shift. Tauc's line is fitted where α is 30,000 to 200,000 per cm, and no gap is given where it ends well below the cells' lowest transitions. The index is at 633 nm, from ε∞ in a finite field, with that spectrum's dispersion.", "check_against_measurements": {"summary": "Against measurements on dense films and bulk glasses of oxides and oxynitrides, this method's mean error, and its root-mean-square error in a change, were: density 1% low and 5% (45 cases); Young's modulus 18% low and 21% (29 cases); index 1% high and 3% (34 cases); dielectric constant κ 3% low and 37% (76 cases); Tauc gap 13% low and 23% (31 cases, and 1 with no value). Over amorphous materials of all sorts, they were 1% high and 2% for 50 bond lengths, and 1% high and 13% for 53 coordination numbers. No formation energy or thermal conductivity was compared.", "properties": {"density": {"bar": "met", "least_change_taken_as_resolved": "12%"}, "Young's modulus": {"bar": "missed, with an error in a change of 21% (23% among films), against a bar of 11% and 64% for predicting no change", "least_change_taken_as_resolved": "26%"}, "refractive index": {"bar": "missed, with an error in a change of 4.1% among films, against a bar of 3.5% and 19% for predicting no change", "least_change_taken_as_resolved": "7%"}, "dielectric constant κ": {"bar": "missed, with an error in a change of 37% (45% among films), against a bar of 15% and 90% for predicting no change", "least_change_taken_as_resolved": "45%"}, "Tauc gap": {"bar": "missed, with an error in a change of 23%, against a bar of 9% and 39% for predicting no change", "least_change_taken_as_resolved": "26%"}, "mean bond length": {"bar": "missed, with an error in a change of 2.7% among films, against a bar of 2% and 22% for predicting no change", "least_change_taken_as_resolved": "4%"}, "mean coordination number": {"bar": "missed, with an error in a change of 13% (15% among films), against a bar of 10% and 69% for predicting no change", "least_change_taken_as_resolved": "17%"}}}, "atoms_in_the_cell": {"B": 14, "O": 65, "Si": 22}, "density_g_per_cm3": 2.173, "youngs_modulus_gpa": 50.148, "mean_coordination": 3.611, "mean_bond_length_angstrom": 1.535, "formation_energy_ev_per_atom": -2.825, "static_dielectric_constant": 3.779, "refractive_index": 1.479, "tauc_gap_ev": 8.402, "bulk_modulus_gpa": 36.006, "shear_modulus_gpa": 19.777, "electronic_dielectric_constant": 2.166, "hse06_gap_between_levels_at_gamma_ev": 7.484, "failures": [], "structure_from_the_learned_potential": {"cubic_cell_side_angstrom": 11.136, "positions_angstrom": {"B": [[8.327, 8.534, 10.451], [5.708, 4.253, 0.313], [3.862, 10.899, 4.413], [6.613, 7.331, 4.098], [3.118, 2.431, 9.0], [9.837, 4.123, 1.695], [9.377, 0.272, 1.159], [2.507, 1.457, 1.473], [7.094, 2.379, 8.317], [4.775, 9.431, 2.542], [1.114, 7.438, 0.485], [6.258, 5.178, 2.768], [0.236, 8.677, 7.258], [4.116, 2.214, 4.609]], "O": [[3.54, 3.41, 4.255], [6.184, 10.112, 6.256], [9.1, 3.451, 2.615], [1.946, 6.919, 1.441], [3.765, 9.912, 5.357], [7.923, 7.469, 4.464], [9.057, 7.531, 2.048], [3.87, 9.846, 10.7], [3.921, 8.384, 2.396], [6.033, 0.364, 0.374], [3.43, 1.04, 4.685], [1.673, 8.052, 3.753], [8.034, 2.143, 4.485], [5.894, 4.863, 1.501], [0.149, 6.009, 6.011], [0.494, 4.904, 8.258], [1.787, 0.935, 2.493], [4.528, 8.089, 7.034], [2.681, 9.884, 8.681], [5.565, 2.9, 0.164], [6.282, 1.898, 2.484], [0.973, 8.763, 6.117], [6.259, 6.494, 3.089], [10.092, 5.948, 3.736], [1.195, 4.542, 4.129], [5.363, 10.567, 8.646], [7.172, 9.201, 10.748], [9.302, 1.316, 0.264], [6.578, 4.252, 3.72], [6.474, 3.584, 8.183], [3.64, 1.223, 9.374], [9.23, 5.082, 0.934], [1.539, 8.436, 10.789], [10.525, 3.007, 9.721], [10.244, 8.52, 4.243], [3.858, 1.386, 1.477], [2.576, 4.131, 1.913], [0.395, 7.575, 8.068], [10.554, 11.126, 1.798], [9.408, 9.202, 9.936], [8.072, 2.244, 9.261], [10.052, 0.506, 9.034], [3.913, 3.521, 8.867], [10.994, 6.961, 0.356], [8.294, 10.646, 1.472], [4.442, 10.585, 3.216], [7.974, 10.275, 8.088], [3.309, 6.012, 3.504], [10.456, 9.629, 7.519], [6.709, 1.355, 7.497], [5.634, 8.088, 4.675], [3.502, 7.425, 9.36], [0.012, 3.787, 1.579], [0.733, 10.492, 4.103], [1.835, 2.147, 0.487], [1.429, 4.456, 10.589], [10.626, 1.607, 3.83], [2.539, 6.264, 7.193], [10.036, 3.769, 5.12], [5.619, 4.994, 10.315], [6.007, 9.382, 1.959], [5.448, 2.196, 4.923], [4.983, 5.712, 7.927], [1.781, 2.568, 8.735], [8.453, 7.201, 10.717]], "Si": [[6.605, 2.635, 3.887], [9.458, 6.67, 0.726], [9.472, 10.188, 8.652], [5.043, 9.031, 5.848], [6.568, 10.883, 7.621], [1.443, 3.681, 0.862], [2.749, 7.365, 2.781], [5.263, 4.415, 8.838], [0.627, 8.962, 4.559], [3.928, 10.787, 9.323], [2.665, 4.52, 3.485], [5.414, 1.635, 1.154], [6.857, 10.189, 0.855], [9.312, 7.369, 3.634], [9.493, 1.774, 9.857], [9.477, 2.712, 4.021], [0.939, 6.189, 7.404], [3.881, 6.882, 7.87], [2.84, 8.789, 9.926], [0.774, 3.716, 9.287], [10.954, 5.058, 4.775], [0.332, 0.485, 3.035]]}}, "structure_relaxed_by_dft": {"cubic_cell_side_angstrom": 11.14, "positions_angstrom": {"B": [[8.336, 8.541, 10.461], [5.703, 4.261, 0.324], [3.843, 10.894, 4.42], [6.617, 7.352, 4.087], [3.112, 2.428, 9.022], [9.839, 4.117, 1.683], [9.392, 0.274, 1.165], [2.515, 1.472, 1.465], [7.085, 2.374, 8.349], [4.774, 9.43, 2.547], [1.116, 7.431, 0.489], [6.252, 5.175, 2.781], [0.235, 8.686, 7.261], [4.102, 2.206, 4.609]], "O": [[3.527, 3.401, 4.249], [6.18, 10.125, 6.26], [9.108, 3.432, 2.606], [1.946, 6.921, 1.45], [3.761, 9.909, 5.371], [7.933, 7.504, 4.435], [9.067, 7.551, 2.028], [3.87, 9.85, 10.711], [3.938, 8.371, 2.38], [6.042, 0.361, 0.369], [3.416, 1.033, 4.689], [1.701, 8.049, 3.765], [8.033, 2.137, 4.487], [5.872, 4.857, 1.52], [0.15, 6.018, 5.998], [0.514, 4.897, 8.237], [1.785, 0.986, 2.497], [4.552, 8.084, 7.038], [2.682, 9.882, 8.682], [5.57, 2.904, 0.163], [6.279, 1.895, 2.486], [0.972, 8.781, 6.118], [6.256, 6.49, 3.105], [10.088, 5.957, 3.72], [1.191, 4.557, 4.107], [5.361, 10.56, 8.653], [7.178, 9.199, 10.771], [9.318, 1.324, 0.276], [6.58, 4.245, 3.73], [6.453, 3.572, 8.206], [3.642, 1.22, 9.391], [9.226, 5.085, 0.937], [1.541, 8.434, 10.796], [10.521, 3.019, 9.723], [10.274, 8.523, 4.226], [3.864, 1.381, 1.466], [2.578, 4.128, 1.906], [0.396, 7.575, 8.063], [10.574, 11.125, 1.798], [9.415, 9.228, 9.957], [8.059, 2.251, 9.299], [10.042, 0.519, 9.041], [3.898, 3.53, 8.92], [11.003, 6.947, 0.357], [8.304, 10.655, 1.478], [4.409, 10.576, 3.217], [7.971, 10.26, 8.104], [3.324, 6.005, 3.501], [10.46, 9.637, 7.533], [6.72, 1.345, 7.522], [5.638, 8.111, 4.667], [3.492, 7.424, 9.358], [0.012, 3.784, 1.563], [0.77, 10.491, 4.082], [1.847, 2.153, 0.466], [1.43, 4.464, 10.584], [10.621, 1.591, 3.84], [2.542, 6.285, 7.173], [10.045, 3.777, 5.102], [5.613, 5.008, 10.33], [6.021, 9.404, 1.985], [5.439, 2.184, 4.919], [4.972, 5.702, 7.933], [1.774, 2.56, 8.747], [8.469, 7.199, 10.7]], "Si": [[6.602, 2.628, 3.893], [9.462, 6.67, 0.715], [9.475, 10.199, 8.663], [5.047, 9.035, 5.852], [6.57, 10.879, 7.634], [1.445, 3.685, 0.852], [2.765, 7.36, 2.781], [5.252, 4.415, 8.857], [0.65, 8.967, 4.555], [3.927, 10.791, 9.33], [2.668, 4.518, 3.478], [5.42, 1.635, 1.147], [6.866, 10.193, 0.866], [9.324, 7.389, 3.614], [9.49, 1.786, 9.872], [9.477, 2.705, 4.02], [0.942, 6.192, 7.391], [3.885, 6.884, 7.868], [2.841, 8.792, 9.933], [0.772, 3.719, 9.284], [10.956, 5.071, 4.758], [0.344, 0.491, 3.034]]}}, "run_times": ["melt and quench on the learned potential PET-MAD-S 1.6 (with VASP's single points, to correct its pressure), 6 runs (101 to 104 atoms): 5,650 to 7,443 s each on 4 vCPUs (AMD EPYC).", "r²SCAN+rVV10 relaxation in VASP, 6 runs (101 to 104 atoms): 232 to 429 s each on 16 vCPUs (AMD EPYC, Intel Xeon).", "r²SCAN response to a field in VASP, 4 runs (101 to 104 atoms): 1,129 to 1,449 s each on 16 vCPUs (AMD EPYC).", "r²SCAN response to a field in VASP (again, by damped steps, as the Born charges had missed their sum rule), 4 runs (101 to 104 atoms): 959 to 2,070 s each on 16 vCPUs (AMD EPYC, Intel Xeon).", "r²SCAN+rVV10 force constants in VASP, 4 runs (101 to 104 atoms): 422 to 773 s each on 16 vCPUs (AMD EPYC, Intel Xeon).", "r²SCAN+rVV10 elastic constants in VASP, 6 runs (101 to 104 atoms): 752 to 1,193 s each on 16 vCPUs (AMD EPYC).", "HSE06 levels in VASP, 4 runs (101 to 104 atoms): 120 to 221 s each on 16 vCPUs (AMD EPYC, Intel Xeon).", "r²SCAN optical spectrum in VASP, 4 runs (101 to 104 atoms): 351 to 750 s each on 16 vCPUs (AMD EPYC, Intel Xeon)."]}